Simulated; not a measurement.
{"formula": "Fr4HgSb2", "space_group": "R-3m", "property": "refractive index and optical absorption", "method": {"name": "r²SCAN+rVV10 by independent particles, moved to HSE06's gap, without excitons, local fields, phonons or spin–orbit coupling", "program": "dft", "known_error": "In our tests on 54 crystals with direct gaps over 1.2 eV, it missed the refractive index measured below the gap by 3% on average, while Abbe numbers were about a quarter too high, and absorption near the edge was often only half the measured."}, "notes": ["If p, d or f levels of Hg and Sb form a band edge, spin–orbit coupling mixes them, which can brighten a weak or forbidden transition, though not one that parity forbids, and can shrink the spread between polarisations.", "The onsets share the error of HSE06's gap. In our tests on 150 semiconductors to which it gave 1 to 4 eV, HSE06 missed the measured gap by 0.3 eV on average, and was up to about 1 eV too narrow in ionic ones.", "The remaining notes are on the crystal's structure and ground state.", "Nearly all the compounds of Fr from which the hull is built are copies of like elements' compounds, so a missing competing phase is likelier than usual.", "Without spin–orbit coupling, a narrow gap in r²SCAN+rVV10 of a compound of Sb, Te, Hg or Tl can be too wide as well as too narrow."], "caution": "Some of these results are doubtful; see the notes after them.", "structure": {"cell": {"a": 6.538, "c": 31.422}, "sites": [["Fr", "6c", 0, 0, 0.2072], ["Fr", "6c", 0, 0, 0.3737], ["Hg", "3a", 0, 0, 0], ["Sb", "6c", 0, 0, 0.0847]], "relaxed_in": "r²SCAN+rVV10", "starting_structure": "a guess, made by putting other elements into another crystal's structure, with its cell estimated from like compounds, by learned potentials and a fit to DFT's volumes"}, "values": {"refractive_index_at_long_wavelengths": 2.49, "electronic_permittivity": 6.26, "refractive_index_at_589_nm": 3.28, "refractive_index_at_589_nm_by_polarisation": {"across c": 2.82, "along c": 4.2}, "birefringence_at_long_wavelengths": 0.515, "birefringence_at_589_nm": 1.378, "abbe_number": null, "onset_of_direct_absorption_at_1_per_μm_eV": 1.86, "onset_above_band_gap_eV": 0.85, "onset_of_direct_absorption_at_10_per_μm_eV": 2.19, "direct_absorption_at_589_nm_per_μm": 8.0, "efficiency_of_an_ideal_solar_cell_0.5_μm_thick_by_direct_absorption_percent": 12.9}, "ground_state": {"method": "r²SCAN+rVV10", "program": "dft", "energy_above_hull_meV_per_atom": 0, "magnetic_order": "none"}, "notes_on_the_results": {"notes": ["Every transition is moved up by 0.32 eV, which makes the least direct gap 1.30 eV, as in HSE06. The band gap in HSE06 is 1.01 eV, and without phonons nothing is absorbed between the two.", "The transition across r²SCAN+rVV10's least direct gap, at Γ, is forbidden or nearly so: its Kane energy 2|p|²/m is under 0.01 eV. The first transition at that point whose mean Kane energy is 1 eV or more lies 0.61 eV higher.", "Direct absorption that is under 1 per μm, but can still matter in a thick piece, begins at the least direct gap of 1.30 eV.", "Some polarisation reaches 1 per μm at 1.86 eV, and at 1.96 eV all of them do, a spread of 0.10 eV. By axis, it is first reached at 1.86 eV across c and 1.96 eV along c.", "Up to 8 eV, the mean ε₂, smoothed by 0.1 eV, has peaks of 11 at 2.6 eV, 9.6 at 3.5 eV and 4.0 at 6.3 eV.", "Light of 589 nm lies above the direct gap, so the index there is the real part of a complex one, which we haven't tested and which can change fast with the wavelength. The mean index doesn't rise from 656 nm to 486, where it is 3.26 and 3.25, so it has no Abbe number.", "The mean indices, the absorption, its onsets and the efficiency are from n and k averaged over the three principal polarisations, whose permittivities are the eigenvalues of the complex tensor. The electronic permittivity is the mean of those eigenvalues in the static limit, and so needn't be the mean index squared. At 589 nm the three polarisations have indices of 2.82, 2.82 and 4.20, and coefficients 4πk/λ of 10, 10 and 3.7 per μm. Where the polarisations differ much, a real film or powder can be far from their mean, depending on its grains' size and orientation.", "Sunlight (AM1.5G) offers 47.5 mA/cm² above the band gap of 1.01 eV, of which a film 500 nm thick on a mirror, with no reflection at its front, absorbs 20.1 by direct transitions. With only the radiative loss of a perfect absorber with that gap, a film's efficiency would be 12.9%.", "Spin–orbit coupling, which is left out, narrows the least direct gap by 0.22 eV, and may move the onsets by as much. The absorption at 589 nm could then be much stronger."]}, "run_times": {"this_property": ["HSE06 single point with band energies (7 atoms, 49 k-points, bands at 3 k-points): 29 s on 32 vCPUs (Intel Xeon).", "r²SCAN+rVV10 single point with independent-particle optics, 2 runs (7 atoms, 108 k-points): 54 s (1 k-point for the optics, 15 empty bands) and 17 min (63 empty bands, k·p interpolation between the k-points) on 4 vCPUs (Intel Xeon).", "Together these used 85 vCPU-minutes."]}}